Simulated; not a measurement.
{"formula": "Pd2Au3In2", "space_group": "C2/m", "property": "plasma frequency and Fermi velocity", "method": {"name": "r²SCAN", "program": "The DFT code and BoltzTraP2 26.3.1", "known_error": "In our tests on 28 metals, its plasma frequencies missed the measured ones by 13% in the median and were mostly too high, most of all in the magnets Fe and FeSn, at 1.7 and 2.6 times the measured."}, "notes": ["BoltzTraP2 interpolated the bands from 1234 irreducible k-points. The sums over the Fermi surface are at 300 K, without spin–orbit coupling. The plasma frequency is Drude's, unscreened. All electrons are taken to have one mean free path λ, which isn't calculated. Correlations that make electrons heavier are left out."], "values": {"plasma_frequency_eV": 7.06, "rms_fermi_velocity_1e5_m_per_s": 11.0, "resistivity_times_mean_free_path_1e-16_ohm_m2": 11.1, "lowest_plasma_frequency_eV": 6.15, "highest_plasma_frequency_eV": 8.1, "resistivity_times_mean_free_path_along_best_axis_1e-16_ohm_m2": 8.58, "resistivity_times_mean_free_path_along_worst_axis_1e-16_ohm_m2": 14.3}, "structure": {"cell": {"a": 8.887, "b": 4.138, "c": 6.798, "beta": 99.78}, "sites": [["Pd", "4i", 0.2877, 0, 0.8529], ["Au", "2a", 0, 0, 0], ["Au", "4i", 0.1385, 0, 0.4226], ["In", "4i", 0.4155, 0, 0.2615]], "relaxed_in": "r²SCAN", "starting_structure": "a calculated one from the Alexandria database"}, "ground_state": {"method": "r²SCAN", "program": "dft", "energy_above_hull_meV_per_atom": 15, "magnetic_order": "none"}, "notes_on_the_results": {"notes": ["The plasma frequency is 8.10 eV at 4° from the normal to the bc plane, 6.78 along b and 6.15 at 4° from c, with a root mean square of 7.06. On their own k-mesh, these sums have 0.28 states per eV and atom at the Fermi level.", "The resistivity times λ is 8.58 × 10⁻¹⁶ Ω m² at 5° from the normal to the bc plane, 11.9 along b and 14.3 at 5° from c, with a harmonic mean of 11.1."]}, "run_times": {"this_property": ["r²SCAN single point with band energies, 5 runs (7 atoms, 400 k-points): from 12 s (bands at 162 k-points) to 20 s (bands at 1,234 k-points) on 16 vCPUs (AMD EPYC), summing to 74 s.", "BoltzTraP2, band interpolation and Boltzmann transport, 3 runs (7 atoms, 5 bands): from 13 s (162 irreducible k-points) to 20 s (1,234 irreducible k-points) on 4 vCPUs (AMD EPYC), summing to 46 s.", "Together these used 23 vCPU-minutes."]}}